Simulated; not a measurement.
{"material": "Fd-3m SrPd₂(100) on P4/nmm ZrSiS(001)", "family": "joints between two conductors", "design": {"substrate": "ZrSiS", "film": "SrPd2", "fit": 1}, "method": "One abrupt interface between two stoichiometric slabs in vacuum, at 0 K, with the film strained to the substrate. Indices are on the axes of each space group's standard setting. Each crystal was relaxed beforehand in r²SCAN+rVV10 in VASP. The learned potential PET-MAD ranked its faces and endings, and with D3 chose the arrangement, and but for magnetic metals and some other magnets set the film's thinning and inner displacements and each slab's far face, which DFT holds as they are. r²SCAN+rVV10 in our DFT code (PAW, 480 eV, dipole correction) relaxed up to 6 Å on each side of the interface, and the same atoms of each slab alone, for up to three pairs of endings. The values are those of the pair with the highest work of separation less the cost of its two cuts, which is the potential's less what the bare slabs gain in DFT.", "check_against_measurements": {"summary": "The works were compared with published values for 30 pairs. The 6 pairs of solid elements, whose values rest on estimated surface energies, were 0.27 J/m² off (root mean square), but the 24 of a metal on a carbide, nitride or boride, mostly measured as liquid drops and then raised by 28% (the median by which the solid metals' calculated surface energies exceed their liquids' measured surface tensions), were 1.3 J/m² too high on average, and their differences hardly beat predicting none (1.15 against 1.26 J/m²). The work functions of 41 faces, nearly all of elements, were 0.31 eV off, and 0.11 eV too low on average. Works between other compounds, and the distance, are unchecked. About a fifth of the library was added after this comparison: most of its magnets, ordered alloys and semimetals, every crystal of over 24 atoms, and those with Pr, Nd or a noble gas.", "properties": {"work of separation": {"bar": "missed, with an error in a change of 1.18 J/m², against a bar of 0.45 and 1.44 for predicting no change", "least_change_taken_as_resolved": "1.45 J/m²"}, "contact potential": {"bar": "missed, with an error in a change of 0.41 eV, against a bar of 0.30 and 0.82 for predicting no change", "least_change_taken_as_resolved": "0.45 eV"}}}, "warnings": ["Nothing tests how far the two crystals would react in time, or whether this interface could be grown. Other faces, endings or oxygen contents can give very different values."], "caution": "Some of these results are doubtful; see the notes after them.", "substrate": {"formula": "ZrSiS", "space_group": "P4/nmm", "lattice_lengths_A": [3.544, 3.544, 8.116], "face": "(001)", "cells_in_the_ending": 1, "outer_planes_before_relaxing": "S, Zr at 0.9 Å", "on_the_relaxed_bare_face": "each element's outermost atom lies at a depth of 0.0 Å for S, 1.0 Å for Zr and 3.1 Å for Si", "bare_work_function_eV": 4.85}, "film": {"formula": "SrPd2", "space_group": "Fd-3m", "lattice_lengths_A": [7.834, 7.834, 7.834], "face": "(100)", "cells_in_the_ending": 1, "outer_planes_before_relaxing": "Pd₂, Sr at 1.0 Å, Pd₂ at 2.0 Å, Sr at 2.9 Å", "on_the_relaxed_bare_face": "each element's outermost atom lies at a depth of 0.0 Å for Pd and 0.4 Å for Sr", "note": "The lattice lengths are the unstrained crystal's, and the bare levels the strained film's.", "bare_work_function_eV": 3.87}, "fit": "2 cells of SrPd₂(100) on 5 of ZrSiS(001), with [010] along [120], in 62.8 Å² and 96 atoms; the film is strained by +1.2% and +1.2% in the plane and −1.4% along its normal", "values": {"work_of_separation_J_per_m2": 1.46, "shortest_distance_across_A": 2.36, "contact_potential_eV": -0.99}, "standard_errors": {}, "definitions": {"work_of_separation_J_per_m2": "The energy to part the interface into two relaxed slabs, with the film still strained.", "shortest_distance_across_A": "The shortest distance between an atom of the substrate and one of the film.", "contact_potential_eV": "The film's work function less the substrate's, on the bare faces that join."}, "search": ["the learned potential PET-MAD, with D3's dispersion, relaxed 30 placings of 3 pairs of endings, and has a work of separation of 1.60 J/m² for this one", "ZrSiS ends, before relaxing and in one cell of its face, in S, Zr at 0.9 Å", "SrPd₂ ends, before relaxing and in one cell of its face, in Pd₂, Sr at 1.0 Å, Pd₂ at 2.0 Å, Sr at 2.9 Å"], "other_endings": ["in the same DFT with SrPd₂ ending in Pd, Sr at 1.0 Å, Pd₂ at 2.0 Å, Sr at 2.9 Å (the cut goes through a plane of Pd₂, and leaves it partly filled, with Pd), which ranks 0.27 J/m² behind: contact potential −1.68 eV and work of separation 1.30 J/m², with a bare work function of 3.17 eV for SrPd₂ and Pd–S nearest across (its joined cell's furthest atom, of Pd, moved 0.37 Å)", "in the same DFT with SrPd₂ ending in Sr, Pd₂ at 1.0 Å, Sr at 2.0 Å, Pd₂ at 2.9 Å, which ranks 0.65 J/m² behind: contact potential −2.32 eV and work of separation 0.81 J/m², with a bare work function of 2.54 eV for SrPd₂ and Pd–S nearest across (its joined cell's furthest atom, of Sr, moved 0.47 Å)"], "bonding": "shortest distance across 2.36 Å (Pd–S, the film's atom first); contacts within 1.17 times their covalent radii and 0.7 Å of both atoms' shortest: Pd–S 9.6 per nm² at 2.36–2.76 Å, Sr–S 4.8 per nm² at 2.97–3.13 Å", "structure": {"cell_A": [[3.544, 7.088, 0.0], [-7.088, 3.544, 0.0], [0.0, 0.0, 40.32]], "symbols": "S Zr Si Si Zr S S Zr Si Si Zr S S Zr Si Si Zr S S Zr Si Si Zr S S Zr Si Si Zr S S Zr Si Si Zr S S Zr Si Si Zr S S Zr Si Si Zr S S Zr Si Si Zr S S Zr Si Si Zr S Sr Pd Pd Sr Pd Pd Sr Pd Pd Sr Pd Pd Sr Pd Pd Sr Pd Pd Sr Pd Pd Sr Pd Pd Sr Pd Pd Sr Pd Pd Sr Pd Pd Sr Pd Pd", "substrate_atoms": 60, "positions_from_the_learned_potential_A": [[-1.77, 3.55, 6.79], [-3.54, 5.32, 7.74], [-3.55, 3.54, 9.9], [-1.77, 5.32, 9.9], [-1.77, 3.54, 12.06], [-3.54, 5.32, 12.95], [-1.77, 3.54, 14.93], [-3.54, 5.32, 15.81], [-3.54, 3.54, 17.98], [-1.78, 5.31, 17.99], [-1.77, 3.53, 20.16], [-3.53, 5.33, 21.12], [-1.77, 7.09, 6.79], [-3.54, 8.86, 7.74], [-3.55, 7.09, 9.9], [-1.77, 8.86, 9.9], [-1.77, 7.09, 12.06], [-3.54, 8.86, 12.95], [-1.77, 7.09, 14.93], [-3.54, 8.86, 15.81], [-3.55, 7.08, 17.97], [-1.77, 8.86, 17.97], [-1.8, 7.1, 20.12], [-3.55, 8.87, 21.02], [-5.31, 3.55, 6.79], [0.0, 1.77, 7.74], [3.54, 7.09, 9.9], [-5.32, 5.32, 9.9], [-5.32, 3.54, 12.06], [0.0, 1.77, 12.95], [-5.32, 3.54, 14.93], [0.0, 1.77, 15.81], [-7.08, 3.55, 17.97], [-5.32, 5.32, 17.98], [-5.31, 3.54, 20.12], [0.01, 1.74, 21.17], [1.77, 3.55, 6.79], [0.0, 5.32, 7.74], [-0.0, 3.54, 9.9], [1.77, 5.32, 9.9], [-5.32, 7.09, 12.06], [0.0, 5.32, 12.95], [-5.32, 7.09, 14.93], [0.0, 5.32, 15.81], [-0.0, 3.54, 17.99], [1.77, 5.31, 17.98], [1.76, 3.55, 20.14], [-0.02, 5.35, 21.11], [1.77, 7.09, 6.79], [-3.54, 1.77, 7.74], [-0.0, 7.09, 9.9], [-1.77, 1.77, 9.9], [1.77, 7.09, 12.06], [-3.54, 1.77, 12.95], [1.77, 7.09, 14.93], [-3.54, 1.77, 15.81], [-0.0, 7.09, 17.98], [-1.77, 1.78, 17.99], [1.8, 7.08, 20.1], [0.0, 8.82, 21.13], [1.11, 4.28, 33.53], [-1.09, 2.02, 32.46], [-3.78, 10.08, 32.47], [0.22, 6.93, 31.44], [-0.21, 3.84, 30.61], [-2.89, 2.94, 30.61], [-0.67, 0.73, 29.58], [0.66, 5.6, 28.65], [-0.22, 8.26, 28.65], [-3.33, 8.7, 27.65], [1.55, 7.37, 26.72], [-6.42, 4.73, 26.73], [-4.23, 2.52, 25.77], [-1.1, 2.07, 24.87], [-3.73, 10.04, 24.85], [0.21, 6.94, 23.63], [-0.28, 3.77, 22.93], [-2.91, 2.99, 23.04], [-4.2, 2.5, 33.53], [-2.86, 7.33, 32.46], [-2.01, 4.76, 32.47], [-5.1, 5.16, 31.44], [-1.98, 9.15, 30.61], [-4.66, 8.26, 30.61], [-2.44, 6.05, 29.58], [-4.65, 3.83, 28.65], [-5.54, 6.49, 28.65], [-1.57, 3.38, 27.65], [-3.78, 5.59, 26.72], [-1.1, 6.51, 26.72], [1.08, 4.26, 25.78], [-2.9, 7.38, 24.86], [-1.99, 4.73, 24.86], [-5.15, 5.16, 23.59], [-1.99, 9.1, 22.88], [-4.71, 8.26, 23.0]], "relaxed_positions_A": [[-1.77, 3.55, 6.79], [-3.54, 5.32, 7.74], [-3.55, 3.54, 9.9], [-1.77, 5.32, 9.9], [-1.77, 3.54, 12.06], [-3.54, 5.32, 12.95], [-1.77, 3.54, 14.93], [-3.54, 5.32, 15.81], [-3.54, 3.54, 18.0], [-1.77, 5.31, 18.01], [-1.77, 3.54, 20.19], [-3.54, 5.32, 21.15], [-1.77, 7.09, 6.79], [-3.54, 8.86, 7.74], [-3.55, 7.09, 9.9], [-1.77, 8.86, 9.9], [-1.77, 7.09, 12.06], [-3.54, 8.86, 12.95], [-1.77, 7.09, 14.93], [-3.54, 8.86, 15.81], [-3.55, 7.08, 17.99], [-1.77, 8.86, 18.0], [-1.8, 7.09, 20.14], [-3.55, 8.88, 21.04], [-5.31, 3.55, 6.79], [0.0, 1.77, 7.74], [3.54, 7.09, 9.9], [-5.32, 5.32, 9.9], [-5.32, 3.54, 12.06], [0.0, 1.77, 12.95], [-5.32, 3.54, 14.93], [0.0, 1.77, 15.81], [-7.08, 3.55, 17.99], [-5.31, 5.32, 18.0], [-5.31, 3.53, 20.14], [0.03, 1.74, 21.18], [1.77, 3.55, 6.79], [0.0, 5.32, 7.74], [-0.0, 3.54, 9.9], [1.77, 5.32, 9.9], [-5.32, 7.09, 12.06], [0.0, 5.32, 12.95], [-5.32, 7.09, 14.93], [0.0, 5.32, 15.81], [-0.0, 3.54, 18.01], [1.77, 5.31, 18.0], [1.76, 3.55, 20.17], [-0.0, 5.34, 21.16], [1.77, 7.09, 6.79], [-3.54, 1.77, 7.74], [-0.0, 7.09, 9.9], [-1.77, 1.77, 9.9], [1.77, 7.09, 12.06], [-3.54, 1.77, 12.95], [1.77, 7.09, 14.93], [-3.54, 1.77, 15.81], [-0.0, 7.09, 18.0], [-1.77, 1.78, 18.01], [1.8, 7.08, 20.12], [-0.02, 8.83, 21.18], [1.11, 4.28, 33.59], [-1.1, 2.03, 32.52], [-3.78, 10.09, 32.52], [0.21, 6.94, 31.49], [-0.21, 3.84, 30.67], [-2.89, 2.95, 30.67], [-0.67, 0.74, 29.63], [0.66, 5.61, 28.7], [-0.22, 8.27, 28.7], [-3.33, 8.71, 27.72], [1.54, 7.37, 26.77], [-6.42, 4.73, 26.79], [-4.23, 2.53, 25.82], [-1.08, 2.06, 24.91], [-3.72, 10.05, 24.9], [0.21, 6.94, 23.72], [-0.29, 3.81, 22.99], [-2.89, 2.97, 23.08], [-4.21, 2.51, 33.59], [-2.87, 7.34, 32.52], [-2.01, 4.77, 32.52], [-5.1, 5.16, 31.49], [-1.98, 9.16, 30.67], [-4.67, 8.27, 30.67], [-2.44, 6.05, 29.63], [-4.65, 3.84, 28.7], [-5.54, 6.5, 28.7], [-1.56, 3.39, 27.72], [-3.78, 5.6, 26.78], [-1.1, 6.52, 26.78], [1.08, 4.26, 25.84], [-2.91, 7.37, 24.91], [-2.01, 4.74, 24.92], [-5.14, 5.17, 23.65], [-1.99, 9.09, 22.92], [-4.72, 8.28, 23.04]], "largest_force_eV_per_A": 0.017}, "notes_on_the_results": {"warnings": ["ZrSiS has few states at its Fermi level, which its faces, strain or doping can therefore move, and it's calculated without spin–orbit coupling."]}, "run_times": ["structure search with the learned potential PET-MAD and D3 (96 atoms): 202 s on 16 vCPUs (AMD EPYC).", "r²SCAN+rVV10 relaxation of a slab in our DFT code, 7 runs (36 to 96 atoms): 21 to 237 s each on 16 vCPUs (AMD EPYC, Intel Xeon).", "r²SCAN+rVV10 single point of a slab in our DFT code, 3 runs (96 atoms): 290 to 507 s each on 60 vCPUs (Intel Xeon).", "r²SCAN+rVV10 single point of a slab in our DFT code, 4 runs (36 to 60 atoms): 81 to 140 s each on 16 vCPUs (AMD EPYC, Intel Xeon)."]}